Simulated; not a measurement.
{"property": "adsorption energy", "adsorbate": "Ru(EtCp)2", "adsorbate_name": "bis(ethylcyclopentadienyl)ruthenium", "adsorbate_formula": "C14H18Ru", "surface": "bare Pd(111)", "series": ["Adsorption of compounds of Ru on bare Pd(111), changing the ligands", "Adsorption of Ru(EtCp)2 on the close-packed faces of bare metals, changing the metal"], "definition": "The energy of the slab with one adsorbate, less those of the relaxed clean slab and the free adsorbate, so that a negative one means binding. It has no zero-point, thermal or spin–orbit term.", "method": "Plane-wave PAW DFT, with a dipole correction and Gaussian smearing of 0.2 eV, extrapolated to none. r²SCAN+rVV10 relaxed the slabs at a cutoff of 570 eV with a shifted 2×2 mesh, and their energies are single points with a shifted 3×3 mesh. rev-vdW-DF2 and vdW-DF2 each relaxed the lowest structure and its references again, with no search of its own (so a looser form may be lower in it) and with the slab scaled to its own lattice, at 510 eV (570 for vdW-DF2). The free adsorbate is in a box, at Γ with 0.01 eV of smearing, relaxed from a conformer that the learned potential OrbMol chose. The DFT code's cutoffs are the middle of a smooth edge, and its single points have its search for lower electronic states. The slab's runs have no spin, though r²SCAN+rVV10 would lower the clean one's free energy at this smearing by 0.43 eV by making it magnetic, which is probably an artefact.", "slab": "The slab was cut from the bulk crystal, with 4 atomic layers. The lowest 2 are held at the bulk's places. Its cell has 64 Pd, and one adsorbate on one side, which is 0.95 per nm².", "search": "The learned potential PET-MAD with D3 and another learned potential proposed poses from 240 starts and 48 further moves. DFT took a few steps in 14 trials, and went on to relax 5. The search was for the whole molecule, and didn't look for its reactions, whose products may lie much lower. A further search with PET-MAD, from 80 more starts, let the molecule's ligands slip on its metal, and DFT's trials include its best whole poses. Starts were put in contact, so a barrier may lie between the gas and a structure here.", "known_errors": "Against 16 measured energies of NH₃ and small organic molecules on Cu, Ag, Au and Pt, r²SCAN+rVV10 failed our check. It missed them by 0.22 eV on average (31% of their mean), always binding too strongly, and changes between like cases by 0.22 eV (42%). The other methods' errors in the energies were 11% in rev-vdW-DF2, 34% in vdW-DF2 and 55% in RPBE (4 cases). None of those adsorbates had Ru. Against the RPA on its own structures, on Cu, Ru, Mo and TiN, r²SCAN+rVV10 bound molecules more strongly by 0.42 eV on average (44%, in 38 cases), and atoms and radicals by 0.45 eV (12%, in 17). rev-vdW-DF2 did so by 21% and 13%. In 70 random cases, two searches that were at least as thorough as this one differed by over 0.05 eV in five (by up to 1.2 eV, or about 50%), and in a sixth only one of them found a minimum with the molecule whole. So a lower structure is missed in a few per cent or more. In 25 cases, 1.3 to 2 times the area moved the energy by 0.02 eV on average (1%), and 0.19 at most. On ten metallic faces two more held layers moved CO's and O's energies by 0.06 eV on average (2%), and by 0.13 at most.", "notes": ["A ligand has slipped or loosened, so that 7 of the molecule's 10 Ru–C bonds are still near a normal length.", "Relaxed again without the slab, the molecule ended 0.01 eV below its first form in r²SCAN+rVV10, and the energies count from that lower one, which needn't be the lower in the other functionals."], "doubts": ["Some of these results are doubtful; see the notes after them."], "adsorption_energy_eV": {"r²SCAN+rVV10": -1.98, "rev-vdW-DF2": -1.47, "vdW-DF2": -0.46}, "agreement": "The 3 functionals agree on the sign. They span 1.52 eV, or 77% of r²SCAN+rVV10's value.", "in_r²SCAN+rVV10": {"geometry": {"about": "A bond here is a distance within 0.4 Å of the sum of two covalent radii, or 0.3 Å with H.", "binding": "Its Ru is bonded to 3 Pd of the surface; 3 of its C are each bonded to 1 Pd of the surface; 1 of its C is bonded to 2 Pd of the surface. Within the adsorbate 3 Ru–C bonds opened.", "bonds_to_the_surface": {"adsorbate Ru (which had bonds to 10 C) to surface Pd": {"ang": [2.5, 2.68, 2.97], "bond_index_ICOBI": [0.43, 0.31, 0.17]}, "adsorbate C (which had bonds to 2 C, 1 H and 1 Ru) to surface Pd": {"ang": [2.07, 2.22, 2.42, 2.45], "bond_index_ICOBI": [0.49, 0.33, 0.19, 0.13]}, "adsorbate C (which had bonds to 3 C and 1 Ru) to surface Pd": {"ang": [2.17], "bond_index_ICOBI": [0.42]}}, "height_of_its_lowest_C_over_the_outermost_Pd_ang": 1.89, "its_most_changed_bonds_free_and_adsorbed_ang": {"Ru–C": [[2.176, 3.918], [2.179, 3.465], [2.185, 3.19], [2.186, 2.355]], "C–C": [[1.428, 1.477], [1.433, 1.482], [1.428, 1.467], [1.432, 1.457]], "C–H": [[1.08, 1.107], [1.08, 1.099], [1.094, 1.109], [1.079, 1.092]]}, "largest_move_in_the_slab_but_for_H_ang": {"Pd": 0.28}, "shortest_distance_to_its_periodic_images_ang": 2.73}, "parts_of_the_energy_eV": {"straining_the_slab": 0.22, "straining_the_adsorbate": 5.59, "between_its_periodic_images_without_the_slab": -0.07, "joining_the_two_in_those_shapes": -7.72}, "rVV10's_term_within_the_whole_eV": -1.44, "bader_charges_e": {"net_on_the_adsorbate's_atoms": 0.22, "at_its_closest_bonds_before_and_after": {"adsorbate C (which had bonds to 3 C and 1 Ru)": [-0.09, -0.04], "adsorbate Ru (which had bonds to 10 C)": [0.66, 0.63], "adsorbate C (which had bonds to 2 C, 1 H and 1 Ru)": [-0.11, -0.05], "surface Pd": [-0.03, -0.07]}}, "dipole_of_the_free_adsorbate_debye": 0.41, "work_function_clean_and_covered_eV": [5.33, 3.54], "d_band_centre_of_the_clean_site_from_the_fermi_level_eV": {"Pd": -1.82}, "other_relaxed_structures": [{"binding": "Its Ru is bonded to 3 Pd of the surface; 2 of its C are each bonded to 1 Pd of the surface. Within the adsorbate 3 Ru–C bonds opened.", "closest_bonds": ["adsorbate Ru (which had bonds to 10 C) to surface Pd, 2.63 Å", "adsorbate Ru (which had bonds to 10 C) to surface Pd, 2.66 Å"], "energy_from_the_same_zero_eV": -1.79}, {"binding": "2 of its C are each bonded to 1 Pd of the surface.", "closest_bonds": ["adsorbate C (which had bonds to 2 C, 1 H and 1 Ru) to surface Pd, 2.35 Å", "adsorbate C (which had bonds to 2 C, 1 H and 1 Ru) to surface Pd, 2.39 Å"], "energy_from_the_same_zero_eV": -1.63}, {"binding": "Its H is near enough to the surface's Pd for a long or partial bond.", "closest_bonds": ["adsorbate H (which had bonds to 1 C) to surface Pd, 2.29 Å"], "energy_from_the_same_zero_eV": -1.51}], "structure": {"about": "In Å, from the slab's nearest atom, with z along the outward normal.", "cell_ang": [[11.004, 0.0, 0.0], [-5.502, 9.529, 0.0], [0.0, 0.0, 31.0]], "adsorbate": ["Ru -0.97 -3.46 2.13", "C 0.64 -2.38 3.04", "C 1.89 -2.06 2.32", "C 3.19 -2.61 2.86", "C 3.20 -4.10 3.14", "C 1.78 -0.68 1.88", "C 0.38 -0.27 2.02", "C -0.32 -1.34 2.76", "H 0.75 -2.82 4.03", "H 4.02 -2.34 2.18", "H 3.39 -2.06 3.79", "H 2.42 -4.39 3.85", "H 4.17 -4.41 3.55", "H 3.04 -4.68 2.22", "H 2.60 0.03 2.10", "H 0.15 0.75 2.32", "H -1.12 -1.04 3.42", "C -2.71 -4.95 2.47", "C -1.56 -5.51 3.13", "C -1.04 -6.90 2.99", "C 0.46 -7.06 3.21", "C -1.11 -4.57 4.09", "C -1.97 -3.43 4.06", "C -2.94 -3.64 3.03", "H -3.46 -5.55 1.93", "H -1.59 -7.52 3.71", "H -1.31 -7.29 1.99", "H 0.76 -6.79 4.23", "H 1.01 -6.42 2.51", "H 0.76 -8.09 3.03", "H -0.27 -4.71 4.75", "H -1.89 -2.56 4.70", "H -3.76 -2.98 2.77"], "nearest_atoms_of_the_slab": ["Pd 0.00 0.00 0.00", "Pd -1.32 -7.17 -0.10", "Pd 2.78 -0.03 0.00", "Pd 1.48 -2.47 0.22", "Pd -2.66 -4.75 0.06", "Pd 4.22 -2.41 -0.06", "Pd 2.82 -4.81 -0.03", "Pd -1.34 -2.31 -0.06", "Pd -4.09 -7.14 -0.08", "Pd 1.43 -7.16 -0.04", "Pd 0.08 -4.78 0.04", "Pd -4.08 -2.37 -0.04", "Pd -5.44 -4.78 -0.05", "Pd -1.33 2.38 -0.04", "Pd 0.05 -9.54 -0.05", "Pd -2.73 0.02 -0.03"]}}, "as_the_other_functionals_relaxed_it": {"rev-vdW-DF2": {"lattice_longer_by_percent": 0.6, "bond_from_its_Ru_to_Pd_ang": 2.52}, "vdW-DF2": {"lattice_longer_by_percent": 5.1, "binding": "Its Ru is bonded to 3 Pd of the surface; 3 of its C are each bonded to 1 Pd of the surface. Within the adsorbate 4 Ru–C bonds opened.", "bond_from_its_Ru_to_Pd_ang": 2.7}}, "orbital_levels_from_the_vacuum_eV": {"about": "An empty level within 1.2 eV of the vacuum is left out.", "r²SCAN+rVV10": {"free_adsorbate": {"highest_filled": -4.7}}}, "notes_on_the_results": {"doubts": ["It counts as whole, but has 3 Ru–C bonds stretched by over 18%, and so has gone part of the way to a reaction."]}, "runs_below": "They are those on the slab with its adsorbate, and any that ran out of memory. The references' had like inputs, and are left out with their warnings. The first steps were stopped after six on purpose, which the DFT code can call a failure.", "run_times": ["run in the DFT code that needed more memory, 2 runs: 72 to 77 s each on 8 vCPUs (AMD EPYC).", "relaxations with a learned potential, and not DFT (97 atoms): 33 s on one shared H100.", "search for poses with the learned potential PET-MAD-S 1.6.0 and D3, 2 runs (97 atoms): 1,136 to 1,655 s each on 16 vCPUs (AMD EPYC, Intel Xeon).", "r²SCAN+rVV10 first steps from several poses in the DFT code, 4 runs (97 atoms): 609 to 2,484 s each on 8 vCPUs (AMD EPYC, Intel Xeon).", "r²SCAN+rVV10 relaxation, 6 runs (97 atoms): 698 to 1,926 s each on 8 vCPUs (AMD EPYC, Intel Xeon).", "r²SCAN+rVV10 single point, 4 runs (97 atoms): 244 to 881 s each on 16 vCPUs (AMD EPYC, Intel Xeon).", "rev-vdW-DF2 relaxation (97 atoms): 1,102 s on 8 vCPUs (Intel Xeon).", "rev-vdW-DF2 single point (97 atoms): 92 s on 16 vCPUs (AMD EPYC).", "vdW-DF2 relaxation (97 atoms): 738 s on 8 vCPUs (AMD EPYC).", "vdW-DF2 single point (97 atoms): 162 s on 16 vCPUs (Intel Xeon)."]}